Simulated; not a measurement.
{"formula": "TiIrSn", "space_group": "F-43m", "property": "Bader charges", "method": {"name": "r²SCAN, with Bader's analysis of the density", "program": "our DFT code", "known_error": "In our tests on over 100 crystals, our DFT code's and VASP's mean charges of an element differed by 0.01 e in the median, and by about 0.3 e at most, in perchlorates, where our DFT code's match a calculation with all the electrons."}, "notes": ["A Bader charge is not an oxidation state: in a salt it's usually smaller, and in an alloy it also counts how the atoms share the space.", "Our own script averages the atoms' charges, and gives any maximum of the density on a bond between two like atoms of a non-metal or metalloid to those atoms.", "Electrons between the atoms, as in an electride, count as an atom's unless the density has a maximum there.", "The values leave out spin–orbit coupling.", "The remaining notes are on the crystal's structure and ground state.", "The crystal lies 59 meV per atom above another structure of this formula, one built by analogy with a form of TiRhSn, in space group Cm.", "r²SCAN can give a metal moments that are too large, or that the real one lacks, and can choose the wrong order."], "caution": "The crystal's structure or ground state is in some doubt; see the notes after the results.", "values": {"mean_charges_e": {"Ti": 1.5, "Ir": -1.89, "Sn": 0.38}, "mean_basin_volumes_Å3": {"Ti": 11.1, "Ir": 26.7, "Sn": 21.0}}, "structure": {"cell": {"a": 6.172}, "sites": [["Ti", "4a", 0, 0, 0], ["Ir", "4c", 0.25, 0.25, 0.25], ["Sn", "4b", 0.5, 0.5, 0.5]], "relaxed_in": "r²SCAN", "starting_structure": "a calculated one from the Materials Project"}, "ground_state": {"method": "r²SCAN", "program": "our DFT code", "energy_above_hull_meV_per_atom": 59, "magnetic_order": "ferromagnetic"}, "notes_on_the_results": {"notes": ["The remaining notes are on the crystal's structure and ground state.", "Spin–orbit coupling takes the ground state's density of states at the Fermi level from 0.86 to 1.04 per eV per atom. So large a change may come from a sharp peak, and is then unreliable."]}, "run_times": {"this_property": ["Our DFT code, r²SCAN single point with Bader charges (3 atoms, 16×16×16 k-mesh, spin-polarised): 41 s on 4 vCPUs (AMD EPYC)."]}}